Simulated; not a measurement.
{"formula": "ZrPd7", "space_group": "I4/mmm", "property": "electric field gradients and quadrupole couplings", "method": {"name": "r²SCAN", "program": "our DFT code", "known_error": "In our tests on 74 crystals, 83 quadrupole couplings of various elements lay typically 10% from the measured ones, and within 25% four times in five, though small ones can be far off."}, "notes": ["The gradients are for atoms at rest. Vzz is the tensor's principal value of largest size. A coupling is the size of eQVzz/h, for the isotope's tabulated quadrupole moment Q (Stone, IAEA, INDC(NDS)-0833, 2021). A site's number counts its element's sites in the structure's order."], "caution": "Some of these results are doubtful; see the notes after them.", "structure": {"cell": {"a": 3.962, "c": 15.797}, "sites": [["Zr", "2a", 0, 0, 0], ["Pd", "2b", 0, 0, 0.5], ["Pd", "4e", 0, 0, 0.2512], ["Pd", "8g", 0, 0.5, 0.1244]], "relaxed_in": "r²SCAN", "starting_structure": "a calculated one from the Alexandria database"}, "values": {"sites": {"Zr": {"Vzz_1e21_V_per_m2": -0.63, "asymmetry": 0.0, "isotope": "91Zr", "quadrupole_coupling_size_MHz": 2.69, "highest_NQR_line_MHz": 0.807}, "Pd1": {"Vzz_1e21_V_per_m2": -9.58, "asymmetry": 0.0, "Vzz_axis": "along c", "isotope": "105Pd", "quadrupole_coupling_size_MHz": 153, "highest_NQR_line_MHz": 45.9}, "Pd2": {"Vzz_1e21_V_per_m2": -1.94, "asymmetry": 0.0, "Vzz_axis": "along c", "isotope": "105Pd", "quadrupole_coupling_size_MHz": 31.0, "highest_NQR_line_MHz": 9.31}, "Pd3": {"Vzz_1e21_V_per_m2": -5.3, "asymmetry": 0.17, "Vzz_axis": "at right angles to c", "isotope": "105Pd", "quadrupole_coupling_size_MHz": 84.5, "highest_NQR_line_MHz": 25.2}}}, "ground_state": {"method": "r²SCAN", "program": "our DFT code", "energy_above_hull_meV_per_atom": 12, "magnetic_order": "none"}, "notes_on_the_results": {"notes": ["By Löwdin's projections, Pd1's d orbitals hold 9.29 electrons, and dxy + dx²−y² − (dxz + dyz)/2 − dz² is −0.05, with z along the axis of Vzz; Pd2's d orbitals hold 9.35 electrons, and dxy + dx²−y² − (dxz + dyz)/2 − dz² is −0.05, with z along the axis of Vzz; Pd3's d orbitals hold 9.32 electrons, and dxy + dx²−y² − (dxz + dyz)/2 − dz² is −0.03, with z along the axis of Vzz. These counts move charge from anions to cations, so they compare only between sites with like neighbours, and to about 0.03 electron. A positive imbalance makes Vzz more positive, but uneven p orbitals, which aren't counted, often outweigh it.", "The gradient at Pd1, Pd2 and Pd3 is what is left of large parts that cancel. In our repeats of gradients over 0.3 × 10²¹ V/m² that passed our other checks, our DFT code's and VASP's sizes differed by over a quarter at 3 of 36 sites of Pd and 12 of 55 of Pt.", "At Zr, a coarser mesh of k-points may change the gradient by up to a quarter, or by 0.04 × 10²¹ V/m² where it is small."]}, "run_times": {"this_property": ["Our DFT code, r²SCAN single point with electric field gradients (8 atoms, 3,087 k-points): 16 s on 16 vCPUs (AMD EPYC).", "Our DFT code, r²SCAN single point with electric field gradients (8 atoms, 1,600 k-points): 27 s on 4 vCPUs (AMD EPYC).", "Our DFT code, r²SCAN single point (8 atoms, 800 k-points): 23 s on 4 vCPUs (AMD EPYC).", "Together these used 7.6 vCPU-minutes."]}}